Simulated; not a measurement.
{"formula": "PrY3S6", "space_group": "P2_1/m", "property": "phonon spectrum", "method": {"name": "harmonic phonons by finite displacements in r²SCAN", "program": "Our DFT code for the forces and phonopy 4.13 for the interpolation, with our own scripts for the force constants and sums", "known_error": "In our tests of r²SCAN on insulators without moments, the highest optical frequency at Γ, without any longitudinal shift, was typically 1.3% from the measured one (91 crystals) and the entropy at 298 K 1.2% (62), with nine in ten within about 6 and 4%, but one soft polar mode was 30% too low."}, "notes": ["The force constants are from frozen waves at 8 distinct wavevectors, on a superlattice that is at least 8 Å across.", "The LO–TO splitting is from Born charges and ε∞ found by perturbation theory in our DFT code with r²SCAN.", "The optical frequencies at Γ are without the shift of the longitudinal modes.", "On a superlattice under 10 Å across the displacements may be off by 5% or more, since it has few of the long waves on which they rest.", "The sums over the modes are given whether or not the crystal survives to each temperature, and leave out anharmonicity and thermal expansion.", "The sums also lack the part of the 4f electrons that are held in the core.", "An instability between the calculated wavevectors could be missed, as could a weak one to a uniform strain.", "The Debye temperature is that of a Debye spectrum with the same mean frequency, and can lie far from the usual one, which rests on the sound waves.", "The dispersion's lines are in the reciprocal axes of the conventional cell, and run from Γ up to the wave that doubles the primitive cell. A point with * is interpolated, which is least sure for the lowest branches, and can make a real mode imaginary. At ζ = 0 the longitudinal modes have their shift for that direction. On a superlattice under 10 Å across, a low mode with * can be off by half or more, as one was in our test of HfVGe.", "Wavevectors q are in the reciprocal axes of the conventional cell.", "Our tests of these vibrations against measurement had no crystal with a partly filled 4f shell in the core.", "The remaining notes are on the crystal's structure and ground state.", "Pr is calculated as trivalent, with its 4f electrons held in the core, so their moment and levels are left out. Its PAW file is pslibrary's, regenerated with an added f projector that was set by agreement with VASP.", "The gap in r²SCAN is typically 20 to 30% too narrow, by our tests."], "values": {"has_imaginary_modes": false, "highest_frequency_cm-1": 362, "optical_frequencies_at_gamma_cm-1": [52, 74, 75, 75, 77, 79, 82, 85, 88, 89, 96, 99, 116, 116, 137, 140, 149, 149, 155, 162, 166, 183, 188, 189, 191, 193, 202, 204, 204, 211, 212, 215, 218, 218, 223, 223, 225, 230, 233, 236, 237, 246, 248, 248, 250, 252, 256, 269, 276, 292, 295, 303, 305, 309, 332, 336, 347], "highest_longitudinal_frequency_at_gamma_cm-1": 362, "frequencies_at_zone_boundary_cm-1": {"q = (1/2, 0, 0)": [32, 38, 43, 50, 65, 71, 72, 72, 81, 85, 87, 88, 89, 94, 100, 101, 115, 121, 141, 145, 155, 158, 170, 177, 182, 187, 189, 193, 195, 202, 203, 204, 209, 216, 216, 218, 222, 223, 225, 229, 230, 235, 236, 240, 248, 249, 250, 253, 259, 268, 269, 291, 295, 298, 300, 306, 328, 338, 340, 350], "q = (0, 0, 1/2)": [39, 42, 42, 48, 58, 70, 74, 78, 84, 88, 90, 90, 91, 91, 99, 102, 107, 113, 143, 143, 155, 166, 169, 169, 184, 190, 191, 192, 199, 202, 206, 208, 210, 214, 216, 216, 219, 222, 222, 227, 230, 231, 235, 243, 248, 248, 249, 250, 267, 268, 275, 286, 295, 296, 300, 306, 323, 332, 354, 355], "q = (1/2, 0, 1/2)": [43, 46, 55, 57, 57, 69, 72, 72, 76, 81, 87, 88, 92, 93, 95, 100, 123, 129, 133, 133, 153, 162, 167, 179, 188, 188, 190, 190, 191, 202, 208, 208, 211, 212, 217, 218, 219, 221, 223, 223, 230, 232, 232, 247, 248, 248, 250, 258, 262, 269, 274, 283, 292, 293, 304, 317, 326, 327, 350, 350], "q = (1/2, 1/2, 1/2)": [81, 81, 85, 85, 92, 92, 99, 99, 102, 102, 108, 108, 115, 115, 130, 130, 133, 133, 157, 157, 176, 176, 180, 180, 191, 191, 192, 192, 206, 206, 210, 210, 215, 215, 217, 217, 225, 225, 236, 236, 238, 238, 244, 244, 252, 252, 262, 262, 266, 266, 272, 272, 286, 286, 302, 302, 303, 303, 316, 316], "q = (0, 1/2, 0)": [83, 83, 89, 89, 92, 92, 96, 96, 102, 102, 110, 110, 114, 114, 120, 120, 141, 141, 161, 161, 172, 172, 179, 179, 185, 185, 197, 197, 206, 206, 208, 208, 217, 217, 218, 218, 227, 227, 236, 236, 237, 237, 244, 244, 252, 252, 255, 255, 267, 267, 279, 279, 286, 286, 300, 300, 304, 304, 314, 314], "q = (0, 1/2, 1/2)": [83, 83, 85, 85, 91, 91, 101, 101, 101, 101, 108, 108, 114, 114, 125, 125, 140, 140, 156, 156, 173, 173, 185, 185, 189, 189, 193, 193, 205, 205, 211, 211, 213, 213, 217, 217, 227, 227, 235, 235, 241, 241, 244, 244, 251, 251, 257, 257, 266, 266, 277, 277, 285, 285, 303, 303, 303, 303, 315, 315], "q = (1/2, 1/2, 0)": [83, 83, 88, 88, 93, 93, 96, 96, 105, 105, 108, 108, 117, 117, 120, 120, 139, 139, 155, 155, 173, 173, 181, 181, 191, 191, 196, 196, 204, 204, 210, 210, 212, 212, 219, 219, 225, 225, 234, 234, 237, 237, 243, 243, 252, 252, 262, 262, 271, 271, 273, 273, 284, 284, 301, 301, 303, 303, 315, 315]}, "dispersion_cm-1": {"(ζ, 0, 0)": {"ζ = 0": [0, 0, 0, 52, 74, 75, 75, 77, 79, 82, 85, 88, 89, 96, 99, 116, 116, 137, 140, 149, 150, 155, 164, 166, 187, 189, 191, 193, 193, 202, 204, 205, 211, 212, 218, 218, 223, 223, 225, 230, 232, 233, 236, 246, 248, 248, 250, 250, 252, 269, 276, 289, 295, 297, 303, 305, 325, 336, 345, 347], "ζ = 1/4*": [19, 22, 42, 49, 64, 68, 72, 75, 79, 85, 88, 90, 94, 95, 99, 105, 118, 130, 140, 143, 155, 158, 165, 172, 184, 189, 190, 193, 194, 202, 203, 204, 210, 214, 217, 218, 222, 223, 226, 229, 230, 235, 236, 241, 248, 248, 250, 253, 256, 267, 273, 291, 295, 297, 301, 306, 326, 337, 342, 349], "ζ = 1/2": [32, 38, 43, 50, 65, 71, 72, 72, 81, 85, 87, 88, 89, 94, 100, 101, 115, 121, 141, 145, 155, 158, 170, 177, 182, 187, 189, 193, 195, 202, 203, 204, 209, 216, 216, 218, 222, 223, 225, 229, 230, 235, 236, 240, 248, 249, 250, 253, 259, 268, 269, 291, 295, 298, 300, 306, 328, 338, 340, 350]}, "(0, ζ, 0)": {"ζ = 0": [0, 0, 0, 52, 74, 75, 75, 77, 79, 82, 85, 88, 89, 96, 99, 116, 116, 137, 139, 149, 149, 155, 162, 166, 183, 188, 190, 191, 202, 204, 205, 206, 212, 215, 218, 218, 223, 223, 225, 228, 233, 236, 237, 243, 246, 248, 250, 252, 256, 269, 276, 292, 295, 303, 305, 309, 329, 332, 336, 347], "ζ = 1/4*": [54, 56, 78, 80, 86, 89, 93, 99, 103, 106, 108, 109, 111, 115, 121, 123, 136, 140, 141, 147, 152, 161, 166, 169, 179, 180, 187, 194, 195, 205, 208, 213, 214, 217, 220, 223, 224, 228, 230, 231, 236, 236, 244, 246, 247, 252, 253, 259, 268, 269, 272, 281, 284, 292, 298, 299, 317, 320, 322, 328], "ζ = 1/2": [83, 83, 89, 89, 92, 92, 96, 96, 102, 102, 110, 110, 114, 114, 120, 120, 141, 141, 161, 161, 172, 172, 179, 179, 185, 185, 197, 197, 206, 206, 208, 208, 217, 217, 218, 218, 227, 227, 236, 236, 237, 237, 244, 244, 252, 252, 255, 255, 267, 267, 279, 279, 286, 286, 300, 300, 304, 304, 314, 314]}, "(0, 0, ζ)": {"ζ = 0": [0, 0, 0, 52, 74, 75, 75, 77, 79, 82, 85, 88, 89, 96, 99, 116, 117, 137, 140, 149, 151, 155, 163, 166, 183, 189, 191, 193, 195, 202, 205, 209, 211, 212, 218, 218, 222, 223, 223, 225, 230, 233, 237, 246, 248, 248, 250, 252, 255, 269, 276, 289, 295, 298, 303, 305, 313, 336, 347, 362], "ζ = 1/4*": [22, 23, 44, 51, 63, 65, 72, 75, 83, 85, 88, 89, 93, 95, 98, 112, 114, 125, 141, 143, 152, 160, 168, 169, 186, 189, 190, 192, 197, 204, 204, 209, 209, 213, 217, 219, 219, 223, 223, 226, 230, 232, 235, 245, 248, 248, 249, 250, 261, 270, 276, 288, 295, 299, 300, 305, 318, 335, 349, 360], "ζ = 1/2": [39, 42, 42, 48, 58, 70, 74, 78, 84, 88, 90, 90, 91, 91, 99, 102, 107, 113, 143, 143, 155, 166, 169, 169, 184, 190, 191, 192, 199, 202, 206, 208, 210, 214, 216, 216, 219, 222, 222, 227, 230, 231, 235, 243, 248, 248, 249, 250, 267, 268, 275, 286, 295, 296, 300, 306, 323, 332, 354, 355]}}, "density_of_states": {"bin_width_cm-1": 20, "percent_of_modes": [0, 0, 2, 4, 10, 8, 5, 5, 6, 8, 11, 12, 9, 6, 5, 5, 3, 1]}, "mean_frequency_cm-1": 193, "mean_frequency_by_element_cm-1": {"Pr": 110, "Y": 146, "S": 230}, "debye_temperature_of_the_mean_frequency_K": 370, "widest_gap_cm-1": 0, "zero_point_energy_meV_per_atom": 35.9, "vibrational_free_energy_meV_per_atom": {"50 K": 35, "100 K": 33, "200 K": 16, "298 K": -10, "600 K": -134, "1000 K": -356}, "vibrational_entropy_J_per_K_mol_atoms": {"50 K": 2.5, "100 K": 9.1, "200 K": 21.4, "298 K": 30.2, "600 K": 46.9, "1000 K": 59.5}, "isochoric_heat_capacity_J_per_K_mol_atoms": {"50 K": 5.5, "100 K": 13.9, "200 K": 21.0, "298 K": 23.0, "600 K": 24.4, "1000 K": 24.8}, "isochoric_specific_heat_at_298_K_J_per_g_K": 0.383, "mean_on_site_force_constant_N_per_m": {"Pr": 116, "Y": 135, "S": 107}, "rms_displacement_along_one_axis_at_298_K_Å": {"Pr": 0.082, "Y": 0.086, "S": 0.088}, "rms_displacement_along_one_axis_at_0_K_Å": {"Pr": 0.035, "Y": 0.04, "S": 0.051}, "rms_displacement_by_axis_at_298_K_Å": {"Pr": {"a": 0.083, "b": 0.077, "c": 0.085}, "Y": {"a": 0.09, "b": 0.083, "c": 0.085}, "S": {"a": 0.087, "b": 0.088, "c": 0.086}}}, "structure": {"cell": {"a": 11.099, "b": 4.003, "c": 11.377, "beta": 108.72}, "sites": [["Pr", "2e", 0.0493, 0.25, 0.1947], ["Y", "2e", 0.1616, 0.25, 0.5867], ["Y", "2e", 0.441, 0.25, 0.3325], ["Y", "2e", 0.6803, 0.25, 0.0023], ["S", "2e", 0.118, 0.25, 0.963], ["S", "2e", 0.3951, 0.25, 0.5586], ["S", "2e", 0.4774, 0.25, 0.1114], ["S", "2e", 0.7349, 0.25, 0.7723], ["S", "2e", 0.8038, 0.25, 0.2515], ["S", "2e", 0.9181, 0.25, 0.5937]], "relaxed_in": "r²SCAN", "starting_structure": "a calculated one from the Materials Project"}, "ground_state": {"method": "r²SCAN", "program": "our DFT code", "energy_above_hull_meV_per_atom": 0, "magnetic_order_without_4f_moments": "none"}, "notes_on_the_results": {"notes": ["The zone's boundary is listed only where a wave doubles the cell. The softest mode there has 38% of its kinetic energy on Y, 32% on Pr and 29% on S, and moves the atoms mostly along b.", "The spectrum has no gap wider than 6 cm⁻¹."]}, "run_times": {"this_property": ["Our DFT code, r²SCAN single point, 161 runs: from 11 s (20 atoms, 64 k-points) to 49 s (40 atoms, 32 k-points) on 16 vCPUs, summing to 83 min.", "Our DFT code, r²SCAN DFPT permittivity and Born charges with their ground state (20 atoms, 48 k-points, 336-point k-mesh for the field's response in a reduced basis): 10 min on 16 vCPUs (AMD EPYC).", "phonopy, phonon spectrum and thermal properties from given force constants (20 atoms): 6 s on 4 vCPUs (AMD EPYC).", "phonopy, phonon density of states from given force constants (20 atoms): 3 s on 4 vCPUs (AMD EPYC).", "phonopy, phonon dispersion from given force constants (20 atoms): 2 s on 4 vCPUs (AMD EPYC).", "Together these used 25 vCPU-hours."]}}